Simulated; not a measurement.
{"formula": "C2H6BaN8O4", "space_group": "C2/c", "property": "vacancy", "of": {"defect": "C vacancy", "charge": 0}, "method": {"name": "r²SCAN+rVV10 supercell, relaxed in a fixed cell", "program": "dft", "known_error": "In 25 pure metals the vacancy's energy was 0.3 eV from the measured one on average and up to 1.1 eV off, and five vacancies other than O's in compounds with a gap were 0.2 to 1.1 eV too low; no alloy or metallic compound was checked, and of magnetic compounds only two oxides, whose O vacancies were 0.3 and 0.9 eV too high."}, "notes": ["It is in a supercell of 126 atoms that repeats every 10.6 Å.", "In the compound the chemical potential of C is at most its element's, and wherever it is lower, the vacancy costs less by as much.", "Only the neutral defect was calculated, though in a crystal with a gap a charged one may cost less.", "The remaining notes are on the crystal's structure and ground state.", "The gap in r²SCAN+rVV10 is typically 20 to 30% too narrow, by our tests."], "caution": "Some of these results are doubtful; see the notes after them.", "structure": {"cell": {"a": 15.451, "b": 6.156, "c": 9.143, "beta": 107.06}, "sites": [["Ba", "4e", 0, 0.1416, 0.25], ["C", "8f", 0.1931, 0.4619, 0.8533], ["O", "8f", 0.0101, 0.2451, 0.5673], ["O", "8f", 0.1077, 0.4836, 0.8116], ["N", "8f", 0.1644, 0.0228, 0.0072], ["N", "8f", 0.1678, 0.0971, 0.1413], ["N", "8f", 0.2461, 0.387, 0.7707], ["N", "8f", 0.25, 0.4878, 0.4921], ["H", "8f", 0.044, 0.3188, 0.9234], ["H", "8f", 0.0578, 0.3279, 0.6411], ["H", "8f", 0.2377, 0.4333, 0.5944]], "relaxed_in": "r²SCAN+rVV10", "starting_structure": "a measured one from the Crystallography Open Database"}, "values": {"formation_energy_with_its_atom_put_in_its_element_eV": 0.52, "element_as": "graphite (space group P6_3/mmc)", "change_of_net_moment_muB": 0.0}, "ground_state": {"method": "r²SCAN+rVV10", "program": "dft", "energy_above_hull_meV_per_atom": 204, "magnetic_order": "none"}, "notes_on_the_results": {"notes": ["With no atom moved, it would take 9.59 eV in a run without spin, and perhaps far less with spin.", "Relaxing moves the nearest atoms: 1 O by 0.81 Å outwards; 2 N by 0.02 to 0.25 Å inwards. That counts only the distance from the site, and the whole move is up to 2.18 Å. The distances that shorten by 0.4 Å or more, to under 3.6 Å, are 1 N–N from 2.15 to 1.09 Å, 1 H–O from 2.82 to 0.97 Å, 1 Ba–H from 3.61 to 2.72 Å, 1 Ba–H from 3.61 to 3.06 Å, 1 Ba–H from 4.45 to 3.43 Å, 1 H–O from 3.52 to 1.45 Å and 39 more, which may include new bonds. Further out, 3 H move by 0.9 to 1.2 Å.", "The crystal's gap in r²SCAN+rVV10 is 4.07 eV, and the vacancy leaves 2.0 electrons in it, about 0.5 eV above the valence band, and 4.0 empty states in it, about 3.4 eV above the valence band. Further empty levels lie down to about 0.2 eV under the conduction band, and further filled levels lie up to about 0.1 eV above the valence band.", "A learned potential (PET-OMat) gave DFT its first guess. It also pushed the atoms around this vacancy to look for other minima, and the lowest that it reached in that way led DFT to the same energy as another starting structure. Six further starting structures for DFT had a new bond between two of the vacancy's anions, or one anion moved into the empty site. One of the second kind gave the lowest form. Also relaxed: the same site from the undistorted crystal, 1.17 eV higher (its largest move is H's 1.29 Å, its shortest new contact is H–O at 1.00 Å and its highest filled level lies about 0.4 eV above the valence band); the same site from its first guess, 1.19 eV higher (its largest move is H's 1.18 Å and its shortest new contact is H–O at 0.98 Å); the same site from a starting structure with an anion in the empty site, 1.62 eV higher (its largest move is N's 1.43 Å and its shortest new contact is N–N at 1.23 Å); the same site from a starting structure with bonded anions, 3.44 eV higher; the same site from a starting structure with bonded anions, 3.79 eV higher; the same site from a starting structure with an anion in the empty site, 4.32 eV higher; the same site from a starting structure with bonded anions, 6.52 eV higher."]}, "run_times": {"this_property": ["The learned potential PET-OMat, relaxations of a supercell with a vacancy (125 atoms, 1 defect position): 10 min on 16 vCPUs (AMD EPYC).", "r²SCAN+rVV10 relaxation in a fixed cell, 10 runs (6 k-points): from 40 s (125 atoms, 10 steps) to 2.5 min (125 atoms, 26 steps) on 16 vCPUs (AMD EPYC), summing to 14 min.", "r²SCAN+rVV10 single point, 21 runs: from 11 s (42 atoms, 54 k-points) to 50 s (125 atoms, 6 k-points, spin-polarised) on 16 vCPUs (AMD EPYC), summing to 12 min.", "r²SCAN+rVV10 single point (42 atoms, 18 k-points): 21 s on 4 vCPUs (AMD EPYC).", "Together these used 9.8 vCPU-hours.", "Its runs, timed or not, include those on the perfect crystal, but not any shared ones behind its element's energy."]}}